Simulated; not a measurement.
{"formula": "SrAg2AlSe4", "space_group": "I222", "property": "Bader charges", "method": {"name": "r²SCAN+rVV10, with Bader's analysis of the density", "program": "our DFT code", "known_error": "In our tests on over 100 crystals, our DFT code's and VASP's mean charges of an element differed by 0.01 e in the median, and by about 0.3 e at most, in perchlorates, where our DFT code's match a calculation with all the electrons."}, "notes": ["A Bader charge is not an oxidation state: in a salt it's usually smaller, and in an alloy it also counts how the atoms share the space.", "Our own script averages the atoms' charges, and gives any maximum of the density on a bond between two like atoms of a non-metal or metalloid to those atoms.", "Electrons between the atoms, as in an electride, count as an atom's unless the density has a maximum there."], "structure": {"cell": {"a": 7.033, "b": 7.08, "c": 7.778}, "sites": [["Ag", "4i", 0, 0, 0.3052], ["Sr", "2b", 0.5, 0, 0], ["Al", "2d", 0, 0.5, 0], ["Se", "8k", 0.1975, 0.2988, 0.169]], "relaxed_in": "r²SCAN+rVV10", "starting_structure": "a calculated one from the Alexandria database"}, "values": {"mean_charges_e": {"Ag": 0.34, "Sr": 1.55, "Al": 2.23, "Se": -1.11}, "mean_basin_volumes_Å3": {"Ag": 20.8, "Sr": 19.4, "Al": 5.9, "Se": 31.7}}, "ground_state": {"method": "r²SCAN+rVV10", "program": "our DFT code", "energy_above_hull_meV_per_atom": 27, "magnetic_order": "none"}, "run_times": {"this_property": ["Our DFT code, r²SCAN+rVV10 single point with Bader charges (8 atoms, 500 k-points): 16 s on 16 vCPUs (AMD EPYC)."]}}